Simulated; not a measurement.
{"material": "amorphous Si₇₉P₂₁ oxide", "family": "silicate glasses and oxynitrides", "design": {"base": "Si", "second": "P", "second_percent": 21, "third": null, "third_percent": 0, "fourth": null, "fourth_percent": 0, "nitrogen": 0}, "nominal_atomic_percent": {"O": 67.79, "P": 6.76, "Si": 25.44}, "method": "One cell of this glass, which learned potentials quenched from the melt and DFT then relaxed. One cell's values scatter about the glass's. Springs kept the hot anions from pairing. So fast a quench leaves more disorder than a real glass has, and the composition may really crystallise or unmix. VASP then calculated the cells in r²SCAN+rVV10 at one k-point, without spin. A learned potential proposes how the ions follow a strain or a field, and directions in which it slides are pinned. That can leave one cell's modulus a fifth too high. The moduli are Voigt's averages, an upper bound. Neighbours are counted within 1.32 times the cation's usual distance to its three nearest anions, and their means are over the cations. The mean bond length averages each kind of bond's median. The formation energy is from the elements' crystals and molecules, with no correction. The electrons' responses are plain r²SCAN's. The spectrum is of independent electrons on a finer mesh, with the empty bands raised by HSE06's shift. Tauc's line is fitted where α is 30,000 to 200,000 per cm, and no gap is given where it ends well below the cells' lowest transitions. The index is at 633 nm, from ε∞ in a finite field, with that spectrum's dispersion.", "check_against_measurements": {"summary": "Against measurements on dense films and bulk glasses of oxides and oxynitrides, this method's mean error, and its root-mean-square error in a change, were: density 1% low and 5% (45 cases); Young's modulus 18% low and 21% (29 cases); index 1% high and 3% (34 cases); dielectric constant κ 3% low and 37% (76 cases); Tauc gap 13% low and 23% (31 cases, and 1 with no value). Over amorphous materials of all sorts, they were 1% high and 2% for 50 bond lengths, and 1% high and 13% for 53 coordination numbers. No formation energy or thermal conductivity was compared.", "properties": {"density": {"bar": "met", "least_change_taken_as_resolved": "12%"}, "Young's modulus": {"bar": "missed, with an error in a change of 21% (23% among films), against a bar of 11% and 64% for predicting no change", "least_change_taken_as_resolved": "26%"}, "refractive index": {"bar": "missed, with an error in a change of 4.1% among films, against a bar of 3.5% and 19% for predicting no change", "least_change_taken_as_resolved": "7%"}, "dielectric constant κ": {"bar": "missed, with an error in a change of 37% (45% among films), against a bar of 15% and 90% for predicting no change", "least_change_taken_as_resolved": "57%"}, "Tauc gap": {"bar": "missed, with an error in a change of 23%, against a bar of 9% and 39% for predicting no change", "least_change_taken_as_resolved": "26%"}, "mean bond length": {"bar": "missed, with an error in a change of 2.7% among films, against a bar of 2% and 22% for predicting no change", "least_change_taken_as_resolved": "4%"}, "mean coordination number": {"bar": "missed, with an error in a change of 13% (15% among films), against a bar of 10% and 69% for predicting no change", "least_change_taken_as_resolved": "17%"}}}, "atoms_in_the_cell": {"O": 65, "P": 6, "Si": 25}, "density_g_per_cm3": 2.444, "youngs_modulus_gpa": 67.36, "mean_coordination": 4.0, "mean_bond_length_angstrom": 1.605, "formation_energy_ev_per_atom": -2.811, "static_dielectric_constant": 4.48, "refractive_index": 1.509, "tauc_gap_ev": 7.722, "bulk_modulus_gpa": 45.846, "shear_modulus_gpa": 26.834, "electronic_dielectric_constant": 2.251, "hse06_gap_between_levels_at_gamma_ev": 5.222, "failures": [], "structure_from_the_learned_potential": {"cubic_cell_side_angstrom": 10.938, "positions_angstrom": {"O": [[1.903, 6.926, 10.039], [6.009, 2.057, 3.067], [2.729, 4.112, 4.318], [8.003, 1.167, 9.985], [3.773, 8.559, 9.774], [10.754, 6.309, 6.755], [9.746, 7.721, 4.816], [0.623, 9.986, 1.098], [3.928, 2.978, 2.278], [0.17, 0.561, 6.83], [10.164, 4.669, 3.172], [0.794, 5.468, 1.134], [2.19, 1.888, 5.679], [7.803, 5.355, 4.353], [2.395, 1.32, 8.167], [8.933, 5.772, 1.286], [5.996, 9.549, 0.054], [9.244, 3.447, 10.44], [9.816, 4.106, 5.561], [7.744, 0.265, 3.481], [5.088, 1.148, 0.902], [6.465, 9.42, 4.978], [3.924, 3.709, 6.619], [10.636, 8.967, 6.928], [4.133, 8.324, 5.894], [1.345, 4.227, 6.552], [0.33, 1.022, 2.721], [4.321, 9.043, 3.437], [6.584, 3.301, 10.639], [7.382, 7.475, 0.062], [3.497, 9.879, 1.069], [5.36, 4.43, 4.059], [4.181, 0.052, 9.625], [8.13, 2.051, 1.442], [8.199, 7.91, 2.601], [3.912, 2.742, 9.902], [8.889, 10.398, 5.603], [5.417, 4.519, 8.607], [3.87, 5.548, 2.325], [6.59, 3.306, 6.408], [2.017, 0.95, 10.662], [8.423, 9.612, 10.562], [6.357, 5.886, 1.77], [2.456, 10.268, 6.416], [0.972, 4.191, 9.851], [5.953, 1.706, 8.148], [5.798, 5.637, 6.299], [10.724, 7.242, 2.498], [10.306, 5.929, 9.905], [6.822, 8.577, 8.79], [1.494, 7.915, 5.451], [8.992, 10.374, 8.185], [10.484, 0.33, 10.081], [10.28, 9.68, 3.168], [5.791, 7.062, 4.201], [6.584, 0.897, 5.824], [1.864, 9.949, 3.181], [2.365, 7.989, 7.846], [4.689, 4.958, 0.093], [3.927, 0.651, 3.084], [8.357, 2.815, 3.89], [4.559, 7.402, 0.855], [10.03, 4.081, 7.994], [8.43, 1.815, 7.253], [1.404, 9.4, 9.681]], "P": [[2.363, 8.235, 9.349], [0.512, 10.526, 2.575], [4.864, 6.027, 1.204], [4.771, 1.667, 2.234], [7.13, 8.785, 10.195], [6.962, 1.877, 7.064]], "Si": [[5.204, 8.48, 4.671], [5.179, 3.747, 9.99], [9.671, 8.169, 3.277], [7.711, 6.796, 1.487], [10.398, 5.737, 2.011], [0.931, 10.719, 10.623], [2.63, 8.675, 6.328], [3.206, 1.336, 9.569], [7.965, 2.511, 10.84], [6.244, 5.613, 4.745], [2.555, 3.468, 5.813], [0.885, 5.704, 10.48], [10.748, 4.688, 6.693], [3.419, 10.087, 2.663], [4.436, 9.819, 10.687], [5.405, 4.232, 7.026], [8.991, 4.241, 4.223], [1.779, 0.769, 6.777], [8.965, 10.89, 9.671], [7.424, 10.722, 5.017], [10.252, 4.294, 9.537], [7.627, 1.775, 2.932], [3.96, 4.255, 3.309], [10.881, 7.707, 5.977], [9.883, 10.422, 6.866]]}}, "structure_relaxed_by_dft": {"cubic_cell_side_angstrom": 10.942, "positions_angstrom": {"O": [[1.878, 6.944, 10.028], [6.01, 2.047, 3.08], [2.728, 4.123, 4.318], [7.996, 1.164, 9.995], [3.761, 8.562, 9.778], [10.766, 6.309, 6.77], [9.749, 7.719, 4.824], [0.624, 9.99, 1.101], [3.941, 2.982, 2.283], [0.179, 0.563, 6.832], [10.168, 4.651, 3.16], [0.795, 5.481, 1.125], [2.209, 1.889, 5.678], [7.811, 5.35, 4.332], [2.399, 1.313, 8.171], [8.936, 5.78, 1.291], [5.999, 9.547, 0.045], [9.254, 3.439, 10.452], [9.823, 4.119, 5.558], [7.746, 0.254, 3.48], [5.099, 1.164, 0.904], [6.476, 9.413, 4.989], [3.922, 3.732, 6.616], [10.648, 8.972, 6.931], [4.135, 8.313, 5.894], [1.342, 4.218, 6.562], [0.315, 1.024, 2.711], [4.33, 9.055, 3.447], [6.591, 3.311, 10.636], [7.382, 7.484, 0.07], [3.502, 9.884, 1.075], [5.362, 4.436, 4.053], [4.181, 0.051, 9.637], [8.121, 2.057, 1.448], [8.204, 7.92, 2.602], [3.915, 2.746, 9.908], [8.902, 10.404, 5.605], [5.418, 4.522, 8.608], [3.87, 5.56, 2.32], [6.584, 3.291, 6.413], [2.019, 0.953, 10.668], [8.419, 9.614, 10.562], [6.353, 5.89, 1.771], [2.457, 10.267, 6.408], [0.971, 4.204, 9.84], [5.93, 1.687, 8.134], [5.828, 5.633, 6.297], [10.73, 7.238, 2.51], [10.288, 5.933, 9.908], [6.828, 8.562, 8.796], [1.493, 7.909, 5.447], [9.008, 10.376, 8.19], [10.48, 0.334, 10.093], [10.298, 9.679, 3.175], [5.796, 7.062, 4.195], [6.6, 0.894, 5.823], [1.863, 9.969, 3.184], [2.359, 8.002, 7.847], [4.695, 4.961, 0.1], [3.931, 0.657, 3.078], [8.36, 2.804, 3.901], [4.563, 7.406, 0.844], [10.026, 4.072, 7.996], [8.411, 1.813, 7.281], [1.402, 9.413, 9.678]], "P": [[2.355, 8.248, 9.347], [0.512, 10.534, 2.574], [4.865, 6.035, 1.202], [4.777, 1.67, 2.237], [7.132, 8.783, 10.197], [6.951, 1.866, 7.065]], "Si": [[5.211, 8.479, 4.675], [5.181, 3.755, 9.998], [9.678, 8.172, 3.284], [7.711, 6.802, 1.491], [10.405, 5.735, 2.012], [0.927, 10.728, 10.63], [2.63, 8.672, 6.325], [3.21, 1.337, 9.574], [7.967, 2.512, 10.847], [6.256, 5.614, 4.736], [2.554, 3.473, 5.812], [0.871, 5.715, 10.475], [10.75, 4.688, 6.702], [3.42, 10.091, 2.668], [4.436, 9.815, 10.692], [5.408, 4.237, 7.025], [9.0, 4.231, 4.219], [1.791, 0.768, 6.774], [8.963, 10.894, 9.676], [7.435, 10.715, 5.018], [10.247, 4.294, 9.538], [7.628, 1.769, 2.938], [3.958, 4.265, 3.303], [10.885, 7.704, 5.985], [9.896, 10.427, 6.869]]}}, "run_times": ["melt and quench on the learned potential PET-MAD-S 1.6, 6 runs (96 to 103 atoms): 3,487 to 7,822 s each on 4 vCPUs (AMD EPYC, Intel Xeon).", "r²SCAN+rVV10 relaxation in VASP, 6 runs (96 to 103 atoms): 222 to 400 s each on 16 vCPUs (AMD EPYC, Intel Xeon).", "r²SCAN response to a field in VASP, 4 runs (96 to 103 atoms): 679 to 1,513 s each on 16 vCPUs (AMD EPYC, Intel Xeon).", "r²SCAN+rVV10 force constants in VASP, 4 runs (96 to 103 atoms): 405 to 556 s each on 16 vCPUs (AMD EPYC, Intel Xeon).", "r²SCAN+rVV10 elastic constants in VASP, 6 runs (96 to 103 atoms): 560 to 1,078 s each on 16 vCPUs (AMD EPYC, Intel Xeon).", "HSE06 levels in VASP, 4 runs (96 to 103 atoms): 90 to 153 s each on 16 vCPUs (AMD EPYC).", "r²SCAN optical spectrum in VASP, 4 runs (96 to 103 atoms): 426 to 744 s each on 16 vCPUs (AMD EPYC, Intel Xeon).", "r²SCAN response to a field in VASP (again, by damped steps, as the Born charges had missed their sum rule), 2 runs (99 to 103 atoms): 1,338 to 1,549 s each on 16 vCPUs (AMD EPYC, Intel Xeon)."]}